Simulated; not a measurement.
{"formula": "TlMnTeO6", "space_group": "P312", "property": "magnetocrystalline anisotropy and orbital moments", "method": {"name": "r²SCAN with spin–orbit coupling, by second variation with a local stand-in for r²SCAN's exchange–correlation kernel in the spins' response", "program": "dft", "known_error": "On 20 ferromagnetic metals in our tests, given their measured structures and orders, it had the measured easy direction for 15 and the anisotropy constant within a factor of two for 10, but another order can reverse its sign."}, "notes": ["The finest k-mesh has 2,400 points, with 74 empty bands and a smearing of 0.1 eV.", "The remaining notes are on the crystal's structure and ground state.", "Without a U, r²SCAN can turn an insulating oxide or halide with moments into a metal.", "r²SCAN can give a metal moments that are too large, or that the real one lacks, and can choose the wrong order."], "structure": {"cell": {"a": 5.099, "c": 5.194}, "sites": [["Tl", "1a", 0, 0, 0], ["Mn", "1d", "1/3", "2/3", 0.5], ["Te", "1f", "2/3", "1/3", 0.5], ["O", "6l", 0.0055, 0.3824, 0.705]], "relaxed_in": "r²SCAN", "starting_structure": "a calculated one from the Alexandria database"}, "values": {"anisotropy_constant_MJ_per_m3": null}, "ground_state": {"method": "r²SCAN", "program": "dft", "energy_above_hull_meV_per_atom": 34, "magnetic_order": "ferromagnetic"}, "notes_on_the_results": {"notes": ["None of the figures below is given as a value, since it is an oxide or a halide that comes out as a metal, which is often false and then spoils the anisotropy.", "Spin–orbit coupling is added to the collinear state by second variation. In r²SCAN the spin moments within atomic spheres are Tl −0.15, Mn 2.39 μB. The net spin moment gives μ₀M = 0.23 T.", "The easiest direction comes out as c. Spins along [1 −1 0] cost 0.0168 meV per magnetic atom more, and along [110], the hardest, 0.0170. The barrier between the first two is K = 0.0231 MJ/m³, to within about 0.0323 from the k-points and their smearing.", "Orbital moments within atomic spheres, in second variation, with the spins along c and then along [1 −1 0], and positive where parallel to the atom's spin: Mn −0.016 and −0.017 μB.", "The remaining notes are on the crystal's structure and ground state.", "The crystal's relaxation began in space group C2 with 9 atoms in the primitive cell, and ended within 0.03 Å of the higher symmetry of space group P312."]}, "run_times": {"this_property": ["r²SCAN single point with force-theorem magnetic anisotropy, 2 runs (9 atoms, 300 k-points, spin-polarised): 61 s and 4.0 min (2,400-point k-mesh for the non-self-consistent bands) on 16 vCPUs (Intel Xeon).", "pymatgen, Ewald sums of magnetic dipoles: 1 s on 4 vCPUs (AMD EPYC).", "Together these used 81 vCPU-minutes."]}}